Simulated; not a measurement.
{"series": "A metal's adatom takes a ligand from the terrace and desorbs (the metal and its face: W on W(110); the element that it takes: Cl; the atoms of that element that it already has: 1; the atoms of that element on the cell's terrace: 6)", "what_changes": "its other ligands, which are O atoms", "about": "These values are gathered from the members' own records, and the series may have further members that aren't given here. A pair of members is compared in the methods that have both. The methods disagree on it if two put it in opposite orders, each by more than any stated margin, and it's otherwise too close to tell if one is within that margin. Signs are counted likewise. A percentage is null where the mean size is within the margin. Agreement between methods doesn't show that they're right.", "quantities": [{"quantity": "the barrier to the ligand's uptake, from the lowest earlier minimum, in eV", "methods_and_checks": ["Plane-wave PAW DFT on slabs in the DFT code, with no zero-point terms. A learned potential proposed the structures, r²SCAN+rVV10 converged them, and any other method is a single point on those. This sort of step hasn't been checked against measurements. In a related check of 14 measured bonds of H, O, Cl and I atoms to metals, r²SCAN+rVV10 overbound by a mean 12% (28% in the four with a halogen), where RPBE erred by 5%. RPBE has no dispersion term, so can put a state that dispersion binds, as it does a large adsorbed molecule, far too high. The methods' agreement is therefore also counted without it. Each member's path starts from just one arrangement. So a difference of several tenths of an eV, or as much as a barrier itself, may only reflect the side from which the ligand comes, or a missed path."], "members": [{"member": "1", "note": "Its own record lists a doubt. Its path ends 0.52 eV above the lowest adsorbed product found.", "r²SCAN+rVV10": 0.98, "rev-vdW-DF2": 0.9, "RPBE": 0.59}, {"member": "2", "note": "It counts from a form of the surface 0.11 eV below the prepared one. Its path ends 0.25 eV above the lowest adsorbed product found.", "r²SCAN+rVV10": 0.3, "rev-vdW-DF2": 0.27, "RPBE": 0.17}], "agreement": {"margin": 0.03, "all methods but RPBE": {"on_each_member's_sign": {"agree": 2, "disagree": 0}, "on_each_pair's_order": {"agree": 1, "disagree": 0}}, "all methods": {"on_each_member's_sign": {"agree": 2, "disagree": 0}, "on_each_pair's_order": {"agree": 1, "disagree": 0}}, "rev-vdW-DF2 against r²SCAN+rVV10": {"on_each_member's_sign": {"agree": 2, "disagree": 0}, "on_each_pair's_order": {"agree": 1, "disagree": 0}, "mean_difference": -0.055, "mean_absolute_difference_as_percent_of_the_mean_size": 8.6, "mean_absolute_difference_in_changes_between_members_as_percent_of_their_mean_size": 7.4}, "RPBE against r²SCAN+rVV10": {"on_each_member's_sign": {"agree": 2, "disagree": 0}, "on_each_pair's_order": {"agree": 1, "disagree": 0}, "mean_difference": -0.26, "mean_absolute_difference_as_percent_of_the_mean_size": 40.6, "mean_absolute_difference_in_changes_between_members_as_percent_of_their_mean_size": 38.2}}}, {"quantity": "the reaction energy of the ligand's uptake, to the lowest adsorbed product found, in eV", "methods_and_checks": ["Plane-wave PAW DFT on slabs in the DFT code, with no zero-point terms. A learned potential proposed the structures, r²SCAN+rVV10 converged them, and any other method is a single point on those. This sort of step hasn't been checked against measurements. In a related check of 14 measured bonds of H, O, Cl and I atoms to metals, r²SCAN+rVV10 overbound by a mean 12% (28% in the four with a halogen), where RPBE erred by 5%. RPBE has no dispersion term, so can put a state that dispersion binds, as it does a large adsorbed molecule, far too high. The methods' agreement is therefore also counted without it."], "members": [{"member": "1", "note": "Its own record lists a doubt.", "r²SCAN+rVV10": 0.16, "rev-vdW-DF2": 0.26, "RPBE": 0.04}, {"member": "2", "note": "It counts from a form of the surface 0.11 eV below the prepared one.", "r²SCAN+rVV10": -0.07, "rev-vdW-DF2": -0.12, "RPBE": -0.16}], "agreement": {"margin": 0.03, "all methods but RPBE": {"on_each_member's_sign": {"agree": 2, "disagree": 0}, "on_each_pair's_order": {"agree": 1, "disagree": 0}}, "all methods": {"on_each_member's_sign": {"agree": 2, "disagree": 0}, "on_each_pair's_order": {"agree": 1, "disagree": 0}}, "rev-vdW-DF2 against r²SCAN+rVV10": {"on_each_member's_sign": {"agree": 2, "disagree": 0}, "on_each_pair's_order": {"agree": 1, "disagree": 0}, "mean_difference": 0.025, "mean_absolute_difference_as_percent_of_the_mean_size": 65.2, "mean_absolute_difference_in_changes_between_members_as_percent_of_their_mean_size": 65.2}, "RPBE against r²SCAN+rVV10": {"on_each_member's_sign": {"agree": 2, "disagree": 0}, "on_each_pair's_order": {"agree": 1, "disagree": 0}, "mean_difference": -0.105, "mean_absolute_difference_as_percent_of_the_mean_size": 91.3, "mean_absolute_difference_in_changes_between_members_as_percent_of_their_mean_size": 13.0}}}, {"quantity": "the desorption energy of the lowest adsorbed product found, in eV", "methods_and_checks": ["Plane-wave PAW DFT on slabs in the DFT code, with no zero-point terms. A learned potential proposed the structures, r²SCAN+rVV10 converged them, and any other method is a single point on those. This sort of step hasn't been checked against measurements. In a related check of 14 measured bonds of H, O, Cl and I atoms to metals, r²SCAN+rVV10 overbound by a mean 12% (28% in the four with a halogen), where RPBE erred by 5%. RPBE has no dispersion term, so can put a state that dispersion binds, as it does a large adsorbed molecule, far too high. The methods' agreement is therefore also counted without it."], "members": [{"member": "1", "note": "Its own record lists a doubt.", "r²SCAN+rVV10": 5.39, "rev-vdW-DF2": 5.12, "RPBE": 3.39}, {"member": "2", "r²SCAN+rVV10": 4.73, "rev-vdW-DF2": 4.24, "RPBE": 2.37}], "agreement": {"margin": 0.03, "all methods but RPBE": {"on_each_member's_sign": {"agree": 2, "disagree": 0}, "on_each_pair's_order": {"agree": 1, "disagree": 0}}, "all methods": {"on_each_member's_sign": {"agree": 2, "disagree": 0}, "on_each_pair's_order": {"agree": 1, "disagree": 0}}, "rev-vdW-DF2 against r²SCAN+rVV10": {"on_each_member's_sign": {"agree": 2, "disagree": 0}, "on_each_pair's_order": {"agree": 1, "disagree": 0}, "mean_difference": -0.38, "mean_absolute_difference_as_percent_of_the_mean_size": 7.5, "mean_absolute_difference_in_changes_between_members_as_percent_of_their_mean_size": 33.3}, "RPBE against r²SCAN+rVV10": {"on_each_member's_sign": {"agree": 2, "disagree": 0}, "on_each_pair's_order": {"agree": 1, "disagree": 0}, "mean_difference": -2.18, "mean_absolute_difference_as_percent_of_the_mean_size": 43.1, "mean_absolute_difference_in_changes_between_members_as_percent_of_their_mean_size": 54.5}}}, {"quantity": "the reaction energy, to the product in the gas, in eV", "methods_and_checks": ["Plane-wave PAW DFT on slabs in the DFT code, with no zero-point terms. A learned potential proposed the structures, r²SCAN+rVV10 converged them, and any other method is a single point on those. This sort of step hasn't been checked against measurements. In a related check of 14 measured bonds of H, O, Cl and I atoms to metals, r²SCAN+rVV10 overbound by a mean 12% (28% in the four with a halogen), where RPBE erred by 5%. RPBE has no dispersion term, so can put a state that dispersion binds, as it does a large adsorbed molecule, far too high. The methods' agreement is therefore also counted without it."], "members": [{"member": "1", "note": "Its own record lists a doubt.", "r²SCAN+rVV10": 5.55, "rev-vdW-DF2": 5.38, "RPBE": 3.42}, {"member": "2", "note": "It counts from a form of the surface 0.11 eV below the prepared one.", "r²SCAN+rVV10": 4.66, "rev-vdW-DF2": 4.13, "RPBE": 2.21}], "agreement": {"margin": 0.03, "all methods but RPBE": {"on_each_member's_sign": {"agree": 2, "disagree": 0}, "on_each_pair's_order": {"agree": 1, "disagree": 0}}, "all methods": {"on_each_member's_sign": {"agree": 2, "disagree": 0}, "on_each_pair's_order": {"agree": 1, "disagree": 0}}, "rev-vdW-DF2 against r²SCAN+rVV10": {"on_each_member's_sign": {"agree": 2, "disagree": 0}, "on_each_pair's_order": {"agree": 1, "disagree": 0}, "mean_difference": -0.35, "mean_absolute_difference_as_percent_of_the_mean_size": 6.9, "mean_absolute_difference_in_changes_between_members_as_percent_of_their_mean_size": 40.4}, "RPBE against r²SCAN+rVV10": {"on_each_member's_sign": {"agree": 2, "disagree": 0}, "on_each_pair's_order": {"agree": 1, "disagree": 0}, "mean_difference": -2.29, "mean_absolute_difference_as_percent_of_the_mean_size": 44.9, "mean_absolute_difference_in_changes_between_members_as_percent_of_their_mean_size": 36.0}}}]}